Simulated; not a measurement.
{"formula": "SrMnO3", "space_group": "P6_3/mmc", "property": "magnetocrystalline anisotropy and orbital moments", "method": {"name": "r²SCAN with spin–orbit coupling, in the projected form, by second variation", "program": "dft", "known_error": "On insulators with first-row d³ or high-spin d⁵ ions in our tests, it missed the measured anisotropy by up to 0.35 meV per magnetic atom. On eight of those in the DFT code, second variation missed by up to 0.13 meV, which was half of that crystal's measured value, and gave the wrong sign for one with a tiny anisotropy. r²SCAN has no unique form for spins that can tilt. On 60 random magnets with small cells, in the DFT code but with older PAW data and coarser k-meshes, the spin–orbit part in its multicollinear form, which we trust less, differed from the projected form's by a median of 21%, and had the other sign for 6. In the projected form, second variation came within 10% of self-consistent runs for 56 of the 58 of those that had both."}, "notes": ["In the calculated order, spins are opposed in all of the Mn2–Mn2 pairs at 2.51 Å. An element's sites are numbered as they come in the structure. The real crystal's pattern can be another.", "The anisotropy is for 0 K, and includes the dipolar energy. We haven't tested the orbital moments against measurements.", "The remaining notes are on the crystal's structure and ground state.", "In our tests on oxides, the gap in r²SCAN with a U missed measured ones by 0.5 eV on average, and was about as often too wide as too narrow.", "r²SCAN+U can choose the wrong magnetic order, or give one to a crystal that really has none."], "caution": "Some of these results are doubtful; see the notes after them.", "structure": {"cell": {"a": 5.427, "c": 13.398}, "sites": [["Sr", "2b", 0, 0, 0.25], ["Sr", "4f", "1/3", "2/3", 0.0886], ["Mn", "2a", 0, 0, 0], ["Mn", "4f", "1/3", "2/3", 0.6565], ["O", "6h", 0.5145, 0.029, 0.25], ["O", "12k", 0.1647, 0.3294, 0.5811]], "relaxed_in": "r²SCAN+U (U = 1.7 eV on Mn)", "starting_structure": "a calculated one from the Materials Project"}, "values": {"anisotropy_constant_MJ_per_m3": -0.12, "anisotropy_energy_meV_per_magnetic_atom": -0.044, "easy_plane_at_right_angles_to": "c", "direction_is_clear_of_the_known_error": false, "orbital_moments_μB": {"spins along c": {"Mn1": -0.015, "Mn2": -0.012}, "spins along a": {"Mn1": -0.015, "Mn2": -0.014}}}, "ground_state": {"method": "r²SCAN+U", "program": "dft", "energy_above_hull_meV_per_atom": 7, "magnetic_order": "antiferromagnetic"}, "notes_on_the_results": {"notes": ["Spin–orbit coupling is added to the collinear state by second variation. In r²SCAN the spin moments within atomic spheres are Mn1 ±2.38, Mn2 ±2.39, O2 ±0.03 μB. This calculation leaves out the U, so its moments and gap differ from the ground state's. Without spin–orbit coupling, and on a rough k-mesh, the gap is about 2.0 eV.", "The spins come out lying in the plane at right angles to c. Along c they cost 0.044 meV per magnetic atom more, so K = −0.123 MJ/m³. K is less than semilocal functionals usually miss by in an insulator, so which direction is easier isn't settled.", "In meV per magnetic atom, the energy along a less that along c is made of −0.0222 from spin–orbit coupling in second variation and −0.0215 from the dipolar fields between the atoms (without a sample's shape). Half the change in each element's spin–orbit energy is Sr +0.0003, Mn −0.0220, O −0.0006. That splits what two elements cause together equally between them, and would add up to the first part if second order were exact.", "Orbital moments are means over a site's atoms, projected on orthogonalised (Löwdin) atomic orbitals, in second variation, and positive where parallel to the atom's spin.", "The dipolar part is summed over the spin density of the run without spin–orbit coupling. It leaves out each atom's field on itself, taking an atom to be all the points that lie nearest to it. With touching spheres as the atoms, it would be −0.0227 meV per magnetic atom, in place of −0.0215.", "In its projected form, r²SCAN sees the spin density only along the direction that is being tested, so a tilt of the spins away from that direction has no exchange field.", "The finest k-mesh has 400 points, with a smearing of 0.05 eV. The directions are compared by their free energies at that smearing. The PAW data and the cutoff, of 594 eV, are the defaults of the DFT code.", "The remaining notes are on the crystal's structure and ground state.", "The crystal lies 7 meV per atom above another structure of this formula, one from the Materials Project in space group C222_1."]}, "run_times": {"this_property": ["r²SCAN single point (30 atoms, 50 k-points, spin-polarised): 31 s on 4 vCPUs (Intel Xeon).", "NumPy and SciPy, dipolar sum over the spin density: 34 s on 4 vCPUs (Intel Xeon).", "r²SCAN single point with force-theorem magnetic anisotropy, continued from the converged state, 2 runs (30 atoms, 50 k-points, spin-polarised): 89 s and 3.9 min (400-point k-mesh for the non-self-consistent bands) on 4 vCPUs (Intel Xeon).", "Together these used 26 vCPU-minutes."]}}